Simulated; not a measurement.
{"formula": "LiHgPd2F8", "space_group": "C2/m", "property": "magnetic ordering temperature, exchange couplings and magnons", "method": {"name": "r²SCAN fit to collinear orders' energies, with a classical Monte Carlo", "program": "The DFT code and UppASD 6.0.2", "known_error": "On insulators in our tests, it came within a quarter of the measured ordering temperature for 8 of 17, and was mostly too high."}, "notes": ["These values belong to the calculated collinear order, which may well not be the real one, and another order would have others.", "The couplings are from the energies of collinear orders, with the relaxed crystal held. 19 runs were made, in cells of up to 24 atoms. The k-meshes have 54 to 108 points.", "The Curie–Weiss temperature is much rougher than an ordering temperature, and can have the wrong sign where couplings compete.", "A coupling's neighbours are the number of such pairs that an atom of its first site has, on average.", "With the same couplings, quantum spins S would have mean-field and Curie–Weiss temperatures (S + 1)/S times as large as these classical ones.", "The values leave out spin–orbit coupling.", "The remaining notes are on the crystal's structure and ground state.", "r²SCAN can choose the wrong magnetic order, or give one to a crystal that really has none."], "caution": "Some of these results are doubtful; see the notes after them.", "values": {"neel_temperature_K": null, "mean_field_temperature_K": null, "curie_weiss_temperature_K": 203, "model_keeps_the_order": null, "magnon_bandwidth_meV": null, "mean_spins_with_what_they_induce_μB": {"Pd": 0.5}, "chief_couplings": [{"pair": "Pd–Pd", "distance_Å": 3.35, "neighbours": 1, "J_meV": 5.8}, {"pair": "Pd–Pd", "distance_Å": 3.76, "neighbours": 1, "J_meV": 52.2}, {"pair": "Pd–Pd", "distance_Å": 7.11, "neighbours": 2, "J_meV": -2.8}]}, "structure": {"cell": {"a": 6.908, "b": 6.549, "c": 7.109, "beta": 94.3}, "sites": [["Li", "2a", 0, 0, 0], ["Hg", "2c", 0, 0, 0.5], ["Pd", "4i", 0.4899, 0, 0.2347], ["F", "4i", 0.2973, 0, 0.0184], ["F", "4i", 0.3269, 0, 0.5346], ["F", "8j", 0.0071, 0.1998, 0.7702]], "relaxed_in": "r²SCAN", "starting_structure": "a calculated one from the Alexandria database"}, "ground_state": {"method": "r²SCAN", "program": "dft", "energy_above_hull_meV_per_atom": 60, "magnetic_order": "antiferromagnetic", "kind_of_order_is_decided_in_this_method": false}, "notes_on_the_results": {"notes": ["Those differ slightly, which adds to the error of any difference between the runs, and can by itself fail a check.", "They are fitted to E = −Σ J e·e over pairs of unit vectors, so a positive J favours parallel spins. There are 7 couplings, out to 7.1 Å, which take in those of longer bonds. Of the couplings, 4 are too small to tell from none, and taken as none. The fit has no separate term for 3 bonds within that reach, the shortest at 6.05 Å, so their couplings are either missing or taken in by others. The fit misses the energies by 1.0 meV per spin, where those energies span 59 meV per spin. So large a misfit could hide weak couplings that matter, so the results are rough.", "All of one atom's couplings add up to: Pd +52.5 meV.", "Cooled in UppASD, the model ends in a spiral or canted state, 0.06 meV per spin below this order. That gain is 0.2% of the cooled state's energy. In that state the Pd–Pd pairs at 3.35 Å that are parallel in this order have a mean cosine of +0.40, and the Pd–Pd pairs at 7.11 Å that are parallel in this order have a mean cosine of +0.31. The gain is under twice what the fit misses its own energies by, so it doesn't show which state is really lower.", "In a classical Monte Carlo (UppASD) it is disordered even at a twenty-fifth of the 203 K of mean field, so no ordering temperature or magnons are given. Its couplings of over a twentieth of the strongest join the spins only into chains.", "The remaining notes are on the crystal's structure and ground state.", "The magnetic order is undecided, since the lowest states are too close to rank with confidence.", "The gap depends on the order: in r²SCAN and on the same k-points, another state, with a net moment of 1.0 μB per formula unit, has a gap that is 0.07 eV narrower.", "Without a U, the gap in r²SCAN of a compound with moments on an open d shell can be several times too narrow."]}, "run_times": {"this_property": ["r²SCAN single point, 16 runs (24 atoms, spin-polarised): from 6 s (54 k-points) to 25 s (64 k-points) on 16 vCPUs, summing to 3.9 min.", "r²SCAN single point, 2 runs (12 atoms, 108 k-points, spin-polarised): 25 to 49 s each on 4 vCPUs (Intel Xeon).", "r²SCAN single point (24 atoms, 64 k-points, spin-polarised): 3.1 min on 16 vCPUs (Intel Xeon).", "UppASD, classical Heisenberg Monte Carlo temperature scan with the model's ground state and spin waves (4 spins and 8 couplings per cell, supercells of some thousands of spins): 20 s on 16 vCPUs (Intel Xeon).", "Together these used 2.1 vCPU-hours."]}}